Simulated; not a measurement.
{"reaction": "TiF4(NH3) → TiF4 + NH3", "what": "Loss of NH3 from amminetetrafluorotitanium as a neutral molecule, in the gas", "ligands": {"NH3": "ammine"}, "about": "Each species is calculated as one uncharged molecule in vacuum, in its lowest form found, whatever its form in a real solid, liquid or vapour. Molecules are chosen to fill series, and some have never been made.", "series": ["Loss of NH3 from MF4(NH3) as a neutral molecule, in the gas", "Loss of L from TiF4L as a neutral molecule, in the gas", "Loss of NH3 from Ti(NH3)Z4 as a neutral molecule, in the gas"], "method": {"program": "The DFT code, in Gaussian basis sets, with all electrons and scalar relativity (X2C).", "structures": "Shapes, conformers and spins were searched with the learned potential OrbMol-v2. The lowest few of each spin were then relaxed in PBE0-D3(BJ), which also gave the harmonic vibrations. That used x2c-TZVPPall on C and H, and the energies' basis on other atoms.", "energies": "Single points on those structures, each with a search for lower electronic states, in x2c-TZVPPall (quadruple zeta from K on) with added diffuse functions, and with no counterpoise correction. Open shells are unrestricted, and so is a singlet where that lowers it. Each species has the spin that is lowest in ωB97M-V, which is the main method. ωB97M(2) is a double hybrid.", "CCSD(T)": "On restricted Hartree–Fock orbitals, in x2c-TZVPPall, plus MP2's change on going to x2c-QZVPPall with added diffuse functions. Hf to Hg instead have cc-pwCVTZ-PP and cc-pwCVQZ-PP, with core potentials. The valence is correlated, with any shells just under it, and the rest is frozen. It isn't extrapolated to a complete basis.", "thermal_terms": "An ideal gas at 1 bar, of rigid rotors with PBE0-D3(BJ)'s unscaled harmonic vibrations. The entropy of modes under about 100 cm⁻¹ is damped by Grimme's formula. Only one conformer counts, so entropies and free energies of floppy molecules are rough. All the methods share these terms, and the spin–orbit shift.", "charges_and_bond_orders": "Intrinsic charges and spin populations come from the DFT code's own form of intrinsic atomic orbitals, and bond orders are Wiberg–Mayer indices in similar orbitals.", "spin_orbit_coupling": "Only degenerate radicals' first-order lowering is counted, from their PBE0 orbitals, or for a free atom from the DFT code's built-in PBE atom."}, "check_against_measurements": "This reaction counts as unchecked, as the check had too few cases like it. On 25 measured binding enthalpies of neutral ligands (mostly CO on transition metals, and amines and ethers on group 13), ωB97M-V is off by a mean of 13 kJ/mol (12%), and misses the marks that were set beforehand.", "check_of_the_search": "Of 139 random reactions that were searched again, with 2.5 times the effort and other random starts, 0 of 263 species and 2 of 32 saddles came out over 4 kJ/mol lower. The largest fall in a barrier was 41 kJ/mol (13%). The reaction enthalpies moved by a mean of 0.1 kJ/mol (0.04%). That leaves out 1 whose repeat hadn't ended.", "products_less_reactants": {"enthalpy_at_298_K_kJ_per_mol": {"ωB97M-V": 73.1, "PBE0-D3(BJ)": 72.0, "r²SCAN-D4": 74.8, "ωB97M(2)": 74.0, "CCSD(T)": 79.0}, "agreement": "The 5 values agree on its sign. They span 7 kJ/mol, or 10% of ωB97M-V's.", "its_parts_kJ_per_mol": {"ωB97M-V electronic energy": 81.5, "spin–orbit shift": 0.0, "PBE0-D3(BJ) zero-point energy": -10.9, "heating to 298 K": 2.4}, "PBE0-D3(BJ)_entropy_at_298_K_J_per_mol_K": 128, "ωB97M-V_Gibbs_energy_at_1_bar_kJ_per_mol": {"298 K": 35, "500 K": 8, "700 K": -18}, "D3(BJ)_dispersion's_part_of_PBE0's_value_kJ_per_mol": 6.6}, "the_broken_bond_in_PBE0-D3(BJ)": {"ligand": "NH3", "distances_Å": {"Ti–N": 2.3}, "bond_order": 0.3, "relaxed_force_constant_N_per_m": 76, "ligand's_intrinsic_charge_e": 0.16, "ligand's_Bader_charge_e": 0.1, "electronic_energy_to_part_the_unrelaxed_fragments_kJ_per_mol": 113, "their_relaxation_afterwards_kJ_per_mol": {"the rest": -32, "the ligand": 0}}, "ceilings_on_the_rate": {"method": "A rough ceiling, as no path was searched: the equilibrium constant, times the rate at which the two products would rejoin if every collision of hard spheres 5 Å across did so, and at most kT/h. A barrier to rejoining, a change of spin or the need to line up makes the real rate lower, perhaps by powers of ten. It's the forward rate alone, in the high-pressure limit, so a small molecule at a reactor's pressure can be far slower, and a surface far faster. The rates aren't checked against measurements, and an error of 10 kJ/mol changes one 8-fold at 300 °C. The methods share their entropies, whose error can be tenfold too, and isn't in the spread.", "200 °C": {"log10_of_the_rate_per_s": {"ωB97M-V": 8.7, "PBE0-D3(BJ)": 8.9, "r²SCAN-D4": 8.5, "ωB97M(2)": 8.6, "CCSD(T)": 8.1}, "spread_across_methods_in_powers_of_ten": 0.8, "in_ωB97M-V": {"set_by": "the products' parting", "ΔH_kJ_per_mol": 71, "log10_of_the_prefactor_of_exp(−ΔH/RT)_per_s": 16.6}}, "300 °C": {"log10_of_the_rate_per_s": {"ωB97M-V": 10.1, "PBE0-D3(BJ)": 10.2, "r²SCAN-D4": 10.0, "ωB97M(2)": 10.0, "CCSD(T)": 9.6}, "spread_across_methods_in_powers_of_ten": 0.6, "in_ωB97M-V": {"set_by": "the products' parting", "ΔH_kJ_per_mol": 70, "log10_of_the_prefactor_of_exp(−ΔH/RT)_per_s": 16.5}}, "400 °C": {"log10_of_the_rate_per_s": {"ωB97M-V": 11.1, "PBE0-D3(BJ)": 11.2, "r²SCAN-D4": 10.9, "ωB97M(2)": 11.0, "CCSD(T)": 10.6}, "spread_across_methods_in_powers_of_ten": 0.5, "in_ωB97M-V": {"set_by": "the products' parting", "ΔH_kJ_per_mol": 69, "log10_of_the_prefactor_of_exp(−ΔH/RT)_per_s": 16.4}}}, "species": [{"species": "TiF4(NH3)", "name": "amminetetrafluorotitanium", "formula": "H3F4NTi", "spin": "singlet", "starts_relaxed": {"by the learned potential": 32, "by DFT, until clearly higher": 2}, "in_PBE0-D3(BJ)": {"bonds_to_the_centre": [{"ligand": "F", "count": 4, "distances_Å": {"Ti–F": 1.759}, "bond_order": 0.87, "relaxed_force_constant_N_per_m": 426, "ligand's_intrinsic_charge_e": -0.46}, {"ligand": "NH3", "count": 1, "distances_Å": {"Ti–N": 2.3}, "bond_order": 0.3, "relaxed_force_constant_N_per_m": 76, "ligand's_intrinsic_charge_e": 0.16}], "angles_degrees": {"F–Ti–F": [99, 118], "F–Ti–N": [81, 180]}, "centre's_charge_e": {"intrinsic": 1.76, "Bader": 2.49}, "dipole_moment_D": 5.28, "highest_filled_level_eV": -10.16, "orbital_gap_eV": 7.89, "zero_point_energy_kJ_per_mol": 126.5, "entropy_at_298_K_J_per_mol_K": 371, "strongest_harmonic_infrared_bands_[cm⁻¹,km/mol]": [[738, 296], [768, 582], [1210, 159], [1653, 50], [3629, 66]], "atoms_Å": "Ti 0.000 0.000 0.000; F 0.476 -1.662 0.321; F -1.683 -0.284 -0.455; F 1.146 0.370 -1.292; F 0.318 0.687 1.596; N -0.627 2.174 -0.417; H 0.146 2.810 -0.265; H -1.386 2.460 0.189; H -0.936 2.287 -1.374"}}, {"species": "TiF4", "name": "titanium tetrafluoride", "formula": "F4Ti", "spin": "singlet", "starts_relaxed": {"by the learned potential": 16, "by DFT, until clearly higher": 3}, "in_PBE0-D3(BJ)": {"bonds_to_the_centre": [{"ligand": "F", "count": 4, "distances_Å": {"Ti–F": 1.741}, "bond_order": 0.9, "relaxed_force_constant_N_per_m": 475, "ligand's_intrinsic_charge_e": -0.45}], "angles_degrees": {"F–Ti–F": [109]}, "centre's_charge_e": {"intrinsic": 1.79, "Bader": 2.48}, "dipole_moment_D": 0.0, "highest_filled_level_eV": -12.5, "orbital_gap_eV": 9.49, "zero_point_energy_kJ_per_mol": 25.0, "entropy_at_298_K_J_per_mol_K": 307, "strongest_harmonic_infrared_bands_[cm⁻¹,km/mol]": [[219, 54], [805, 778]], "atoms_Å": "Ti 0.000 0.000 0.000; F 1.258 -0.965 -0.717; F 0.548 1.645 0.156; F -0.392 -0.633 1.573; F -1.415 -0.046 -1.013"}}, {"species": "NH3", "name": "ammonia", "formula": "H3N", "smiles": "N", "spin": "singlet"}], "run_times": ["search over shapes, conformers and spins, with the learned potential OrbMol-v2, 3 runs (4 to 9 atoms): 11 to 38 s each on 4 vCPUs (AMD EPYC).", "PBE0-D3(BJ) relaxations and vibrations, in the DFT code, 3 runs (4 to 9 atoms): 7 to 205 s each on 4 vCPUs (AMD EPYC).", "single points in four functionals, with PBE0's charges and bond orders, in the DFT code, 3 runs (4 to 9 atoms): 15 to 86 s each on 4 vCPUs (AMD EPYC).", "CCSD(T) in a triple-zeta basis, and MP2 in a quadruple-zeta one, in the DFT code (9 atoms): 63 s on 16 vCPUs (AMD EPYC).", "CCSD(T) in a triple-zeta basis, and MP2 in a quadruple-zeta one, in the DFT code (5 atoms): 19 s on 8 vCPUs (AMD EPYC).", "CCSD(T) in a triple-zeta basis, and MP2 in a quadruple-zeta one, in the DFT code (4 atoms): 3 s on 4 vCPUs (AMD EPYC).", "PBE0-D3(BJ) single points of the two unrelaxed fragments, in the DFT code (5 atoms): 8 s on 4 vCPUs (AMD EPYC)."]}